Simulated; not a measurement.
{"formula": "C16H12MnN2O4", "space_group": "P-1", "property": "magnetocrystalline anisotropy and orbital moments", "method": {"name": "r²SCAN with spin–orbit coupling, in the projected form, by second variation", "program": "dft", "known_error": "On insulators with first-row d³ or high-spin d⁵ ions in our tests, it missed the measured anisotropy by up to 0.35 meV per magnetic atom. On eight of those in the DFT code, second variation missed by up to 0.13 meV, which was half of that crystal's measured value, and gave the wrong sign for one with a tiny anisotropy. r²SCAN has no unique form for spins that can tilt. On 60 random magnets with small cells, in the DFT code but with older PAW data and coarser k-meshes, the spin–orbit part in its multicollinear form, which we trust less, differed from the projected form's by a median of 21%, and had the other sign for 6. In the projected form, second variation came within 10% of self-consistent runs for 56 of the 58 of those that had both."}, "notes": ["The anisotropy is for 0 K, and includes the dipolar energy.", "The remaining notes are on the crystal's structure and ground state.", "Without a U, the gap in r²SCAN+rVV10 of a compound with moments on an open d shell can be several times too narrow.", "r²SCAN+rVV10 can choose the wrong magnetic order, or give one to a crystal that really has none."], "structure": {"cell": {"a": 4.914, "b": 7.838, "c": 9.495, "alpha": 69.05, "beta": 79.76, "gamma": 74.23}, "sites": [["N", "2i", 0.0412, 0.8127, 0.8503], ["H", "2i", 0.0746, 0.5218, 0.5915], ["H", "2i", 0.136, 0.7397, 0.3512], ["H", "2i", 0.2514, 0.5176, 0.1716], ["H", "2i", 0.2754, 0.3137, 0.0172], ["H", "2i", 0.3557, 0.9262, 0.7035], ["H", "2i", 0.3944, 0.1827, 0.5214], ["Mn", "1a", 0, 0, 0], ["C", "2i", 0.059, 0.607, 0.6619], ["C", "2i", 0.1216, 0.415, 0.2068], ["C", "2i", 0.1286, 0.3068, 0.1175], ["C", "2i", 0.2203, 0.8297, 0.7248], ["C", "2i", 0.2317, 0.7355, 0.623], ["C", "2i", 0.3385, 0.7696, 0.3529], ["C", "2i", 0.4111, 0.7751, 0.4806], ["C", "2i", 0.5027, 0.8167, 0.2027], ["O", "2i", 0.2487, 0.1601, 0.8092], ["O", "2i", 0.3783, 0.8282, 0.0924]], "relaxed_in": "r²SCAN+rVV10", "starting_structure": "a measured one from the Crystallography Open Database"}, "values": {"anisotropy_constant_MJ_per_m3": 0.0095, "anisotropy_energy_meV_per_magnetic_atom": 0.019, "easy_axis": "[−0.40 1 0.05]", "hard_axis": "[1 −0.03 0.02]", "direction_is_clear_of_the_known_error": false}, "ground_state": {"method": "r²SCAN+rVV10", "program": "dft", "energy_above_hull_meV_per_atom": 219, "magnetic_order": "antiferromagnetic"}, "notes_on_the_results": {"notes": ["In the calculated order, spins are opposed in all of the Mn–Mn pairs at 4.91 Å. The real crystal's pattern can be another.", "Spin–orbit coupling is added to the collinear state by second variation. In r²SCAN the spin moments within atomic spheres are Mn ±4.15 μB. Without spin–orbit coupling, and on a rough k-mesh, the gap is about 1.3 eV.", "The easiest direction comes out as [−0.40 1 0.05]. Spins along [−0.20 −0.47 1] cost 0.0194 meV per magnetic atom more, and along [1 −0.03 0.02], the hardest, 0.0648. The barrier between the first two is K = 0.0095 MJ/m³. K is less than semilocal functionals usually miss by in an insulator, so which direction is easier isn't settled.", "In meV per magnetic atom, the energy along [−0.20 −0.47 1] less that along [−0.40 1 0.05] is made of +0.0215 from spin–orbit coupling in second variation and −0.0021 from the dipolar fields between the atoms (without a sample's shape). Half the change in each element's spin–orbit energy is N +0.0007, H +0.0000, Mn +0.0115, C +0.0010, O +0.0081. That splits what two elements cause together equally between them, and would add up to the first part if second order were exact.", "Orbital moments projected on orthogonalised (Löwdin) atomic orbitals are all under 0.002 μB.", "The dipolar part is summed over the spin density of the run without spin–orbit coupling. It leaves out each atom's field on itself, taking an atom to be all the points that lie nearest to it. With touching spheres as the atoms, it would be +0.0031 meV per magnetic atom, in place of −0.0021.", "In its projected form, r²SCAN sees the spin density only along the direction that is being tested, so a tilt of the spins away from that direction has no exchange field.", "The finest k-mesh has 144 points, with a smearing of 0.05 eV. The directions are compared by their free energies at that smearing. The PAW data and the cutoff, of 594 eV, are the defaults of the DFT code.", "The remaining notes are on the crystal's structure and ground state.", "Its volume ends 5% smaller than in the measured structure from which it began. The calculation leaves out thermal and zero-point expansion."]}, "run_times": {"this_property": ["r²SCAN single point (70 atoms, 18 k-points, spin-polarised): 21 s on 8 vCPUs (Intel Xeon).", "NumPy and SciPy, dipolar sum over the spin density: 47 s on 8 vCPUs (Intel Xeon).", "r²SCAN single point with force-theorem magnetic anisotropy, continued from the converged state, 2 runs (70 atoms, 18 k-points, spin-polarised): 90 s and 4.7 min (144-point k-mesh for the non-self-consistent bands) on 8 vCPUs (Intel Xeon).", "Together these used 59 vCPU-minutes."]}}